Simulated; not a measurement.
{"formula": "HfSi", "space_group": "Pnma", "property": "relaxed structure and ground state", "method": {"name": "r²SCAN0", "program": "dft", "in_general": "The crystal is relaxed with density functional theory in a plane-wave PAW code, using r²SCAN0, a hybrid of r²SCAN with a quarter of exact exchange, with spin. DFT starts from a learned potential's guess (PET-MAD or PET-OMat) where that lies near the starting structure, and from the starting structure too where the guess goes far. A few collinear magnetic orders are tried wherever a moment survives, and the relaxation keeps the starting symmetry unless such an order lowers it. All this is at 0 K, for perfectly ordered crystals, without zero-point energy, spin–orbit coupling, a Hubbard U or long-range dispersion forces. Here r²SCAN relaxes each crystal first and searches its magnetic orders. r²SCAN0 then relaxes it again on a coarser k-mesh, and its energy is corrected to the usual mesh by the change that r²SCAN shows between the two. In HSE06, where we tested it, that leaves an error of about 2 meV per atom in an insulator, and up to 20 in a metal. Where both functionals give a crystal no moments and a gap of over 0.15 eV, and r²SCAN shows that the coarser mesh displaces its structure, that is corrected in the same way."}, "notes": ["r²SCAN0 began from r²SCAN's result, and ran on a coarser k-mesh. Its energy is corrected to the usual mesh by the change that r²SCAN shows between the two, which in a metal leaves it uncertain by 5 to 20 meV per atom."], "structure": {"cell": {"a": 6.86, "b": 3.762, "c": 5.217}, "sites": [["Hf", "4c", 0.1761, 0.25, 0.1261], ["Si", "4c", 0.0428, 0.25, 0.6399]], "relaxed_in": "r²SCAN0", "starting_structure": "a measured one from the Crystallography Open Database", "before_relaxation": {"space_group": "Pnma", "cell": {"a": 6.889, "b": 3.772, "c": 5.223}, "sites": [["Hf", "4c", 0.178, 0.25, 0.124], ["Si", "4c", 0.04, 0.25, 0.63]]}}, "values": {"volume_Å3_per_atom": 16.83, "density_g_per_cm3": 10.19, "formation_energy_eV_per_atom": -0.916, "band_gap_eV": 0.0, "magnetic_order": "none"}, "measured": ["Measured at an unlisted temperature: a = 6.889 Å, b = 3.772 Å and c = 5.223 Å (Russian Metallurgy, page 128, 1969; COD 1538648). The relaxed volume is 0.8% smaller. In the measured cell, the relaxed fractional coordinates put every atom within 0.06 Å of its measured place."], "notes_on_the_results": {"notes": ["Relaxed HfSi: space group Pnma, 8 atoms in the primitive cell, 16.83 Å³ per atom, 10.19 g/cm³", "Neighbours: Hf has 7 Si (5 at 2.70, 1 at 2.83 and 1 at 2.87 Å) and 6 Hf (2 at 3.33 and 4 at 3.37 Å). Si has 2 Si at 2.45 Å and 7 Hf (5 at 2.70, 1 at 2.83 and 1 at 2.87 Å).", "Formation energy: −0.916 eV per atom, from hcp Hf (space group P6_3/mmc) and Si (space group Fd-3m).", "Magnetism: no moments. No lower state with moments came from a search in r²SCAN.", "r²SCAN had relaxed the crystal to 16.92 Å³ per atom.", "Band gap (r²SCAN0): none, so it is a metal."]}, "run_times": {"this_calculation": ["r²SCAN single point, 7 runs (8 atoms): from 10 s (72 k-points, spin-polarised) to 23 s (630 k-points) on 4 vCPUs, summing to 1.8 min.", "r²SCAN relaxation, 2 runs (8 atoms): 8 s (280 k-points, 6 steps) and 9 s (630 k-points, 3 steps) on 16 vCPUs (AMD EPYC).", "r²SCAN0 relaxation (8 atoms, 108 k-points, 4 steps): 2.8 min on 16 vCPUs (AMD EPYC).", "Together these used 57 vCPU-minutes."]}}